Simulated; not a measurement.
{"formula": "Cu3Fe4V6O24", "space_group": "P1", "property": "dielectric response", "method": {"name": "r²SCAN+U (U = 2.5 eV on Fe and 1 eV on V) finite displacements for the vibrations and the Born charges, by forces and Berry phases, and HSE06 perturbation theory for the electronic permittivity, at 0 K, in its magnetic order", "program": "dft", "known_error": "In our tests of this method on magnetic insulators in which HSE06 gave a value, most of them with a U, the electronic permittivity was typically 5% from the measured one (12 crystals, whose mean errors reached 10%), and the static one typically 7% (15, many measured at room temperature, whose mean errors reached 21%)."}, "notes": ["Perturbation theory here doesn't take r²SCAN with spin, so the electronic permittivity is HSE06's, on the same structure.", "The indices and the reflectance, at normal incidence, hold well below the gap and above the vibrations, and the polarisability is by Clausius and Mossotti's relation. A single permittivity is a mean over directions, and the single index and the reflectance follow from the mean electronic permittivity. The principal indices are listed lowest first, and the birefringence is their spread.", "Tensors have x along a and y in the plane of a and b, and a Born tensor is that of the atom at its site's listed position, with a row for each direction of the field. An element's sites are numbered in the structure's order.", "The listed frequencies are harmonic, at Γ and transverse, with each degenerate set given once. Stability away from Γ wasn't calculated.", "The static permittivity is for a cell that keeps its shape, so it leaves out any part from a piezoelectric strain.", "The remaining notes are on the crystal's structure and ground state.", "r²SCAN+U can choose the wrong magnetic order, or give one to a crystal that really has none."], "caution": "Some of these results are doubtful; see the notes after them.", "values": {"static_permittivity": 14.8, "electronic_permittivity": 4.64, "ionic_permittivity": 10.2, "refractive_index": 2.15, "principal_refractive_indices": [2.096, 2.156, 2.211], "birefringence": 0.115, "reflectance_below_the_gap": 0.134, "electronic_polarisability_Å3_per_formula_unit": 60.1, "static_permittivity_tensor": [[13.5, 1.3, 2.5], [1.3, 13.1, 2.6], [2.5, 2.6, 17.8]], "electronic_permittivity_tensor": [[4.88, 0, -0.06], [0, 4.6, -0.1], [-0.06, -0.1, 4.45]], "born_charges_e": [{"site": "Cu1", "mean": 2.29, "tensor": [[2.03, 0.24, -0.31], [-0.17, 2.96, 0.13], [-0.78, -0.23, 1.89]]}, {"site": "Cu2", "mean": 2.33, "tensor": [[2.8, -0.07, -0.05], [-0.09, 2.3, 0.34], [-0.03, 0.2, 1.88]]}, {"site": "Cu3", "mean": 2.35, "tensor": [[2.79, -0.07, -0.06], [-0.05, 2.23, 0.18], [-0.06, -0.03, 2.04]]}, {"site": "Fe1", "mean": 4.69, "tensor": [[5.43, -0.22, -0.4], [0.08, 4.19, 0.24], [-0.05, 0.09, 4.45]]}, {"site": "Fe2", "mean": 4.54, "tensor": [[4.35, 0.26, 0.12], [0.07, 4.51, -1.07], [0.2, -0.13, 4.76]]}, {"site": "Fe3", "mean": 4.54, "tensor": [[4.45, 0.23, 0.18], [0.27, 4.49, -1.03], [0.16, -0.13, 4.68]]}, {"site": "Fe4", "mean": 4.67, "tensor": [[5.24, -0.18, -0.54], [0.1, 4.32, 0.26], [-0.24, 0.08, 4.43]]}, {"site": "V1", "mean": 4.49, "tensor": [[4.89, -0.46, -0.14], [-0.37, 4.18, -0.12], [0.11, 0.14, 4.41]]}, {"site": "V2", "mean": 4.47, "tensor": [[4.83, 0.03, 0.05], [0.23, 4.1, -0.22], [0.15, -0.1, 4.47]]}, {"site": "V3", "mean": 4.69, "tensor": [[5.09, -0.14, 0.16], [-0.13, 4.67, -0.07], [0.07, -0.7, 4.3]]}, {"site": "V4", "mean": 4.59, "tensor": [[5.14, -0.12, 0.15], [-0.02, 4.69, 0.1], [-0.05, -0.78, 3.93]]}, {"site": "V5", "mean": 4.51, "tensor": [[4.84, 0.13, 0.08], [0.28, 4.19, -0.17], [0.15, 0.04, 4.51]]}, {"site": "V6", "mean": 4.58, "tensor": [[4.94, -0.5, 0.04], [-0.06, 4.29, -0.23], [0.23, 0.2, 4.52]]}, {"site": "O1", "mean": -2.27, "tensor": [[-3.02, 0.97, -0.97], [0.64, -1.64, 0.8], [-1.06, 1.01, -2.15]]}, {"site": "O2", "mean": -2.41, "tensor": [[-1.02, 0.17, 0.75], [-0.01, -2.06, 0.46], [0.39, 0.26, -4.13]]}, {"site": "O3", "mean": -2.15, "tensor": [[-3.41, -1.08, 0.29], [-0.99, -2.0, -0.08], [0.03, -0.33, -1.05]]}, {"site": "O4", "mean": -1.71, "tensor": [[-0.98, 0.82, 0.49], [0.85, -2.8, -1.11], [0.58, -1.27, -1.34]]}, {"site": "O5", "mean": -1.75, "tensor": [[-0.83, 0.33, 0.26], [0.3, -2.87, -1.53], [0.14, -1.32, -1.54]]}, {"site": "O6", "mean": -2.14, "tensor": [[-1.14, -0.46, 0.71], [-0.55, -1.55, 0.48], [0.73, -0.1, -3.74]]}, {"site": "O7", "mean": -2.29, "tensor": [[-4.72, 0.17, 1.46], [0.14, -0.83, -0.12], [1.25, -0.03, -1.33]]}, {"site": "O8", "mean": -1.73, "tensor": [[-0.85, 0.05, -0.11], [0.06, -2.96, -1.49], [-0.12, -0.83, -1.39]]}, {"site": "O9", "mean": -2.73, "tensor": [[-3.98, 1.14, -1.04], [0.78, -2.19, 0.99], [-0.81, 0.89, -2.04]]}, {"site": "O10", "mean": -2.45, "tensor": [[-4.07, 0.03, -1.69], [0.19, -1.02, 0.19], [-1.33, 0.29, -2.25]]}, {"site": "O11", "mean": -2.5, "tensor": [[-0.93, -0.23, 0.18], [-0.22, -3.62, 2.54], [0.1, 2.29, -2.95]]}, {"site": "O12", "mean": -2.23, "tensor": [[-3.6, -1.54, 0.1], [-1.19, -2.13, -0.46], [0.12, -0.35, -0.96]]}, {"site": "O13", "mean": -2.26, "tensor": [[-3.66, -1.59, -0.05], [-1.27, -2.16, -0.41], [-0.05, -0.35, -0.94]]}, {"site": "O14", "mean": -2.44, "tensor": [[-0.89, -0.15, 0.12], [-0.2, -3.71, 2.39], [0.09, 2.23, -2.73]]}, {"site": "O15", "mean": -2.46, "tensor": [[-3.74, 0.08, -1.56], [0.18, -1.04, 0.25], [-1.31, 0.46, -2.59]]}, {"site": "O16", "mean": -2.71, "tensor": [[-3.95, 1.08, -1.1], [0.67, -2.08, 1.06], [-0.92, 0.97, -2.1]]}, {"site": "O17", "mean": -1.73, "tensor": [[-0.86, 0.01, -0.14], [0, -2.83, -1.42], [-0.18, -0.68, -1.5]]}, {"site": "O18", "mean": -2.32, "tensor": [[-4.72, 0.16, 1.55], [0.07, -0.86, -0.1], [1.33, 0, -1.38]]}, {"site": "O19", "mean": -2.11, "tensor": [[-1.13, -0.4, 0.77], [-0.55, -1.52, 0.58], [0.78, 0, -3.7]]}, {"site": "O20", "mean": -1.83, "tensor": [[-0.79, 0.25, 0.17], [0.32, -2.94, -1.61], [0.19, -1.53, -1.75]]}, {"site": "O21", "mean": -1.72, "tensor": [[-1.01, 0.82, 0.47], [0.85, -2.83, -1.13], [0.63, -1.35, -1.32]]}, {"site": "O22", "mean": -2.12, "tensor": [[-3.54, -1.11, 0.3], [-0.95, -1.75, -0.01], [0.11, -0.2, -1.06]]}, {"site": "O23", "mean": -2.41, "tensor": [[-1.0, 0.2, 0.64], [-0.07, -2.05, 0.56], [0.41, 0.27, -4.19]]}, {"site": "O24", "mean": -2.27, "tensor": [[-2.99, 1.13, -0.9], [0.79, -1.67, 0.81], [-0.97, 1.01, -2.15]]}], "infrared_active_frequencies_cm-1": [56, 69, 76, 80, 96, 105, 108, 113, 114, 122, 124, 127, 130, 139, 146, 149, 153, 157, 158, 165, 168, 172, 173, 179, 187, 189, 201, 203, 210, 219, 222, 225, 227, 230, 235, 244, 247, 251, 256, 264, 265, 272, 274, 278, 287, 289, 293, 296, 300, 303, 311, 314, 319, 320, 327, 337, 348, 352, 357, 365, 370, 374, 375, 380, 388, 392, 394, 398, 398, 402, 406, 416, 427, 431, 435, 436, 448, 451, 454, 459, 471, 476, 485, 498, 674, 684, 688, 711, 716, 739, 743, 747, 756, 771, 784, 794, 821, 827, 850, 866, 878, 882, 916, 928, 935, 956, 966, 974], "permittivity_that_each_adds": [2.13, 0.37, 0.04, 0.02, 0.01, 0.03, 0.0, 0.04, 0.03, 0.15, 0.01, 0.03, 0.01, 0.01, 0.04, 0.01, 0.03, 0.05, 0.01, 0.04, 0.02, 0.1, 0.01, 0.47, 0.01, 0.03, 0.1, 0.01, 0.2, 0.03, 0.26, 0.06, 0.19, 0.24, 0.02, 0.31, 0.08, 0.08, 0.03, 0.02, 0.14, 0.02, 0.02, 0.07, 0.33, 0.0, 0.22, 0.16, 0.1, 0.24, 0.04, 0.01, 0.02, 0.03, 0.02, 0.13, 0.06, 0.01, 0.01, 0.07, 0.01, 0.04, 0.02, 0.14, 0.0, 0.04, 0.06, 0.02, 0.1, 0.01, 0.02, 0.08, 0.01, 0.04, 0.0, 0.03, 0.04, 0.02, 0.05, 0.03, 0.04, 0.02, 0.11, 0.08, 0.72, 0.23, 0.03, 0.37, 0.03, 0.13, 0.0, 0.01, 0.06, 0.0, 0.0, 0.08, 0.09, 0.07, 0.02, 0.07, 0.0, 0.03, 0.02, 0.11, 0.01, 0.01, 0.05, 0.01], "other_optical_frequencies_cm-1": [], "highest_polar_longitudinal_frequency_cm-1": 1032}, "structure": {"cell": {"a": 6.576, "b": 8.023, "c": 9.761, "alpha": 106.26, "beta": 103.54, "gamma": 102.26}, "sites": [["Cu", "1a", 0, 0, 0], ["Cu", "1a", 0.272, 0.7817, 0.2792], ["Cu", "1a", 0.7189, 0.2016, 0.7041], ["Fe", "1a", 0.048, 0.7075, 0.5144], ["Fe", "1a", 0.3857, 0.4454, 0.1114], ["Fe", "1a", 0.6251, 0.5515, 0.8929], ["Fe", "1a", 0.9627, 0.2984, 0.4951], ["V", "1a", 0.114, 0.6066, 0.8424], ["V", "1a", 0.2241, 0.156, 0.7733], ["V", "1a", 0.4193, 0.2362, 0.3856], ["V", "1a", 0.5957, 0.7736, 0.6282], ["V", "1a", 0.7835, 0.8464, 0.2328], ["V", "1a", 0.8958, 0.3962, 0.1679], ["O", "1a", 0.0066, 0.2111, 0.671], ["O", "1a", 0.0801, 0.5614, 0.6517], ["O", "1a", 0.1338, 0.5212, 0.1556], ["O", "1a", 0.1364, 0.8225, 0.9278], ["O", "1a", 0.1861, 0.9394, 0.6891], ["O", "1a", 0.211, 0.1916, 0.9577], ["O", "1a", 0.242, 0.2882, 0.478], ["O", "1a", 0.3189, 0.0168, 0.2723], ["O", "1a", 0.3354, 0.537, 0.9272], ["O", "1a", 0.3476, 0.742, 0.4977], ["O", "1a", 0.4475, 0.3633, 0.2733], ["O", "1a", 0.4787, 0.2689, 0.7698], ["O", "1a", 0.5281, 0.7287, 0.2298], ["O", "1a", 0.568, 0.6356, 0.7322], ["O", "1a", 0.6685, 0.2757, 0.5219], ["O", "1a", 0.6743, 0.4592, 0.0767], ["O", "1a", 0.7062, 0.9897, 0.7546], ["O", "1a", 0.7697, 0.7263, 0.5302], ["O", "1a", 0.7961, 0.8114, 0.0486], ["O", "1a", 0.8229, 0.0627, 0.3232], ["O", "1a", 0.8771, 0.1816, 0.0857], ["O", "1a", 0.8824, 0.4814, 0.8576], ["O", "1a", 0.9266, 0.4431, 0.3578], ["O", "1a", 0.9977, 0.7821, 0.3294]], "relaxed_in": "r²SCAN+U (U = 2.5 eV on Fe and 1 eV on V)", "starting_structure": "a measured one from the Crystallography Open Database"}, "ground_state": {"method": "r²SCAN+U", "program": "dft", "energy_above_hull_meV_per_atom": 0, "magnetic_order": "ferrimagnetic", "kind_of_order_is_decided_in_this_method": false}, "notes_on_the_results": {"notes": ["Of the 10.2 that the ions add to the mean permittivity, 2.13 comes from the vibration at 56 cm⁻¹ (kinetic energy 60% Cu and 27% O). The polar vibrations' mean frequency, weighted by what each adds and taken over inverse squares, is 107 cm⁻¹.", "The lowest optical vibration's kinetic energy is 60% Cu and 27% O, and the highest one's 79% O and 21% V.", "Where the gap without exact exchange is narrow or closed, as it is here, HSE06's electronic permittivity can be far off.", "For comparison, the crystal was relaxed again and calculated wholly in PBEsol, with a U of 7 eV on Cu, 3.5 eV on Fe and 2.4 eV on V. Its volume there is 0.1% larger. Its gap on the k-mesh is then 1.39 eV. That gives a mean electronic permittivity of 5.82 and no firm static one, with the lowest vibration at 43 cm⁻¹. That relaxation, and any run in PBEsol with phonons or Berry phases, count in this record's times, but not in its values.", "The remaining notes are on the crystal's structure and ground state.", "The crystal's relaxation began in space group P-1 with 37 atoms in the primitive cell, and didn't keep that symmetry.", "The magnetic order is undecided, since the lowest states are too close to rank with confidence.", "The gap depends on the order: in r²SCAN+U and on the same k-points, another state, with opposed spins and no net moment, has a gap that is 0.15 eV narrower.", "The crystal has moments on Cu, which has no U, and in our tests on such compounds the gap in r²SCAN+U was typically a third of HSE06's."]}, "run_times": {"this_property": ["r²SCAN+U finite-difference Γ-point phonons with their ground state (37 atoms, 60 k-points, spin-polarised): 4.0 h on 16 vCPUs (Intel Xeon).", "r²SCAN+U single point with Berry-phase polarisation, 223 runs (37 atoms, 120 k-points, spin-polarised): 90 s to 7.5 min each on 16 vCPUs, summing to 12 h.", "HSE06 single point (37 atoms, 24 k-points, spin-polarised): 5.0 min on 16 vCPUs (Intel Xeon).", "HSE06 DFPT permittivity and Born charges with their ground state (37 atoms, 24 k-points, further k-points of its own for the field's response, spin-polarised): 36 min on 32 vCPUs (Intel Xeon).", "PBEsol+U single point, 3 runs (37 atoms, spin-polarised): from 50 s (36 k-points) to 60 s (96 k-points) on 16 vCPUs, summing to 2.8 min.", "PBEsol+U search for the lowest filling of the orbitals (37 atoms, 8 k-points, spin-polarised, light settings): 64 s on 4 vCPUs (AMD EPYC).", "PBEsol+U relaxation (37 atoms, 36 k-points, spin-polarised, 6 steps): 2.5 min on 16 vCPUs (Intel Xeon).", "PBEsol+U single point with band energies, 3 runs (37 atoms, 96 k-points, spin-polarised): from 72 s (bands at 30 k-points) to 2.9 min (bands at 68 k-points) on 16 vCPUs, summing to 5.9 min.", "PBEsol+U DFPT Γ-point phonons, permittivity and Born charges with their ground state (37 atoms, 60 k-points, further k-points of its own for the field's response, spin-polarised): 56 min on 16 vCPUs (Intel Xeon).", "Together these used 300 vCPU-hours."]}}